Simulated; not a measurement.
{"formula": "Hf2Rh6C", "space_group": "Fm-3m", "property": "relaxed structure and formation energy", "method": {"name": "r²SCAN", "program": "dft", "known_error": "On alloys and other crystals with few anions or none in our tests, it missed measured formation enthalpies by 0.05 eV per atom and volumes by 1.5% on average. Its competing phases and elements may have used any of our builds. Put on one zero, their energies agreed within 0.13 meV per atom in nine of ten, but about one magnetic run in fifty ended in another state."}, "notes": ["A learned potential took the relaxation's first steps, and DFT finished it. No distortion of lower symmetry was looked for, except any that an order of spins or orbitals brings, so the crystal may be unstable against one.", "The values with spin–orbit coupling rest on a further run, with no atom moved. All the others leave it out.", "The hull is built from a list of measured and predicted phases of these elements, in the same method. Most of those were relaxed by a learned potential and then loosely by DFT, which in a few left the potential's cell as it was.", "In our tests the cohesive energies of 22 transition metals missed by 0.4 eV per atom on average, and a compound carries its elements' errors in proportion.", "The states at the Fermi level are averaged over about 0.1 eV.", "The formation energy is relative to hcp Hf, fcc Rh and graphite.", "Our list of phases has no other structure of this formula, so none was compared."], "structure": {"cell": {"a": 7.972}, "sites": [["Hf", "8c", 0.25, 0.25, 0.25], ["Rh", "24e", 0.2537, 0, 0], ["C", "4a", 0, 0, 0]], "relaxed_in": "r²SCAN", "before_relaxation": {"source": "a calculated one, made by putting other elements into a structure from the Materials Project or the Crystallography Open Database and relaxing it with the learned potential PET-OMat", "space_group": "Fm-3m", "cell": {"a": 8.012}, "sites": [["Hf", "8c", 0.25, 0.25, 0.25], ["Rh", "24e", 0.2536, 0, 0], ["C", "4a", 0, 0, 0]]}}, "values": {"formation_energy_eV_per_atom": -0.759, "energy_above_hull_meV_per_atom": 0, "cohesive_energy_eV_per_atom": 6.65, "band_gap_eV": 0.0, "states_at_fermi_level_per_eV_per_atom": 0.69, "unenhanced_sommerfeld_coefficient_mJ_per_K2_per_mol_of_atoms": 1.63, "density_g_per_cm3": 12.93, "volume_Å3_per_atom": 14.07, "magnetic_order": "none", "formation_energy_with_spin_orbit_eV_per_atom": -0.757, "band_gap_with_spin_orbit_eV": 0.0, "states_at_fermi_level_with_spin_orbit_per_eV_per_atom": 0.69, "dimensions_of_bonding": 3, "is_polar": false, "nearest_neighbours_Å": {"Rh–C": 2.02, "Hf–Rh": 2.82}, "neighbours": {"Hf": "12 Rh at 2.82 Å [cuboctahedron]", "Rh": "1 C at 2.02 Å, 8 Rh (4 at 2.78 and 4 at 2.86 Å) and 4 Hf at 2.82 Å", "C": "6 Rh at 2.02 Å [CRh₆ octahedron]"}, "shortest_distances_of_other_pairs_Å": {"Hf–Hf": 3.99}, "lowest_mixture_of_other_formulas": [{"formula": "HfRh3", "space_group": "Pm-3m", "share_of_atoms": 0.889, "formation_energy_eV_per_atom": -0.779, "structure_is_from": "the Materials Project"}, {"formula": "C", "share_of_atoms": 0.111}], "energy_above_that_mixture_meV_per_atom": -66}, "notes_on_the_results": {"notes": ["The relaxed crystal is itself among the listed phases, one built by analogy with a form of Ti₂Rh₆B.", "No lower state came from starting with parallel or opposed spins."]}, "run_times": {"relaxation_and_ground_state": ["The learned potential PET-MAD, first guess at the structure, which DFT may not use (9 atoms): 8 s on 4 vCPUs (Intel Xeon).", "r²SCAN single point, 10 runs (9 atoms): from 6 s (432 k-points, light settings) to 20 s (7×7×7 k-mesh, spin-polarised, light settings) on 4 vCPUs (AMD EPYC), summing to 1.9 min.", "r²SCAN single point, 3 runs (18 atoms, spin-polarised, light settings): from 12 s (216 k-points) to 16 s (256 k-points) on 16 vCPUs (AMD EPYC), summing to 42 s.", "r²SCAN relaxation (9 atoms, 7×7×7 k-mesh, 5 steps): 11 s on 4 vCPUs (AMD EPYC).", "r²SCAN single point with band energies (9 atoms, 7×7×7 k-mesh, bands at 72 k-points): 15 s on 4 vCPUs (AMD EPYC).", "r²SCAN single point with density of states (9 atoms, 5×5×5 k-mesh, 10×10×10 k-mesh for the density of states): 11 s on 4 vCPUs (AMD EPYC).", "r²SCAN+SOC single point with density of states (9 atoms, 5×5×5 k-mesh, 10×10×10 k-mesh for the density of states): 11 s on 16 vCPUs (AMD EPYC).", "Together these used 25 vCPU-minutes."]}}